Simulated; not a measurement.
{"formula": "Ca(NH3)(H5BN)2", "space_group": "P2_1/c", "property": "effective masses", "method": {"name": "r²SCAN+rVV10 without spin–orbit coupling or phonons, as the bare bands' conductivity masses, averaged over each edge's carriers at 300 K", "program": "The DFT code and BoltzTraP2 26.3.1", "known_error": "In our tests against HSE06 with spin–orbit coupling, r²SCAN's mean masses were 8% off for the electrons of 12 semiconductors and 13% off for the holes of nine, which were mostly too light."}, "notes": ["The layers lie in the bc plane.", "A carrier's mass is the harmonic mean over directions.", "The distance to the next band is the least at one k-point, among the states within 0.1 eV of the edge.", "Coordinates of k are in the reciprocal axes of the conventional cell.", "The remaining notes are on the crystal's structure and ground state.", "The gap in r²SCAN+rVV10 is typically 20 to 30% too narrow, by our tests."], "structure": {"cell": {"a": 10.09, "b": 7.017, "c": 9.876, "beta": 117.35}, "sites": [["Ca", "4e", 0.2076, 0.2217, 0.4002], ["B", "4e", 0.1057, 0.5871, 0.735], ["B", "4e", 0.3483, 0.0973, 0.7325], ["N", "4e", 0.0377, 0.7426, 0.6148], ["N", "4e", 0.2823, 0.5412, 0.5155], ["N", "4e", 0.4209, 0.1115, 0.6244], ["H", "4e", 0.0465, 0.0664, 0.1797], ["H", "4e", 0.0309, 0.7037, 0.5128], ["H", "4e", 0.0971, 0.6341, 0.1439], ["H", "4e", 0.0831, 0.6141, 0.8467], ["H", "4e", 0.2147, 0.152, 0.6669], ["H", "4e", 0.2664, 0.5622, 0.6091], ["H", "4e", 0.2433, 0.5626, 0.7893], ["H", "4e", 0.2312, 0.6523, 0.444], ["H", "4e", 0.3476, 0.5662, 0.2743], ["H", "4e", 0.3934, 0.5601, 0.5511], ["H", "4e", 0.4702, 0.5123, 0.1195], ["H", "4e", 0.4112, 0.2012, 0.846], ["H", "4e", 0.4981, 0.7125, 0.8432]], "relaxed_in": "r²SCAN+rVV10", "starting_structure": "a measured one from the Crystallography Open Database"}, "values": {"electron_mass_mₑ": 1.5, "electron_masses_by_direction_mₑ": {"normal to the bc plane": 1.1, "along b": 1.1, "along c": 6.8}, "electron_mass_within_layers_mₑ": 1.9, "electron_density_of_states_mass_mₑ": 2.7, "effective_density_of_conduction_states_at_300_K_per_cm3": 1.1e+20, "conduction_bottom_at": "near k = (0.26, 0, −0.52)", "distance_to_the_next_conduction_band_eV": 0.0, "hole_mass_mₑ": 2.6, "hole_masses_by_direction_mₑ": {"at 18° from c": 1.6, "at 18° from the normal to the bc plane": 2.1, "along b": 20}, "hole_mass_within_layers_mₑ": 3.0, "hole_density_of_states_mass_mₑ": 3.3, "effective_density_of_valence_states_at_300_K_per_cm3": 1.5e+20, "valence_top_at": "zone-boundary point k = (0.5, 0, 0)", "distance_to_the_next_valence_band_eV": 0.0}, "ground_state": {"method": "r²SCAN+rVV10", "program": "dft", "energy_above_hull_meV_per_atom": 22, "magnetic_order": "none"}, "notes_on_the_results": {"notes": ["The remaining notes are on the crystal's structure and ground state.", "Its volume ends 9% smaller than in the measured structure from which it began. The calculation leaves out thermal and zero-point expansion."]}, "run_times": {"this_property": ["r²SCAN+rVV10 single point with band energies, 7 runs (76 atoms, 16 k-points): from 12 s (bands at 1 k-point) to 86 s (bands at 320 k-points) on 16 vCPUs (AMD EPYC), summing to 4.7 min.", "BoltzTraP2, band interpolation and Boltzmann transport (76 atoms, 9 bands, 681 irreducible k-points): 15 s on 4 vCPUs (AMD EPYC).", "Together these used 75 vCPU-minutes."]}}